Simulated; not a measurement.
{"formula": "BaLa2Ru", "space_group": "R3m", "property": "optical response and colour of a metal", "method": {"name": "r²SCAN", "program": "dft", "known_error": "In our tests on 21 metals, its reflectance near 633 nm missed the measured one by 4 percentage points in the median, but by 19 to 28 in copper, TiN and AuAl₂, and in an earlier test by 38 in VN."}, "notes": ["The spectrum is that of independent particles, without local fields or spin–orbit coupling. The free electrons' damping isn't calculated, but taken as 0.1 eV. The transitions between bands are smeared by 0.1 eV, and their lifetimes, which would smooth peaks and dips, are left out.", "A reflectance is a flat surface's at normal incidence, and the colour is that of its mirror reflection in daylight. They and ε are means over polarisations. The film is free-standing and has that mean ε, and the sunlight is AM1.5G. The sphere is far smaller than the wavelength, and a value for a range is a mean over photon energy. The dip is the lowest clear local minimum from 390 to 750 nm, and its place is only rough.", "These are the figures of the magnetic order that is given, and can change much with that order. The plasma energy and colour can be far off if the moments are false. r²SCAN misplaces the f levels of La, so the transitions from or to them are unreliable.", "The lowest plasmon is taken as the first energy at which ε₁ rises through zero with an ε₂ under 2, or under 5 if that zero is sharp. The strongest peak of energy loss can lie far higher. Over 8 eV ε₁ often grazes zero, so the plasmon can be many eV wide, and another zero could have counted. Its energy hasn't been tested against measurement.", "The remaining notes are on the crystal's structure and ground state.", "r²SCAN can give a metal moments that are too large, or that the real one lacks, and can choose the wrong order."], "structure": {"cell": {"a": 4.278, "c": 29.659}, "sites": [["Ba", "3a", 0, 0, 0], ["La", "3a", 0, 0, 0.2174], ["La", "3a", 0, 0, 0.4543], ["Ru", "3a", 0, 0, 0.8356]], "relaxed_in": "r²SCAN", "starting_structure": "a calculated one from the Alexandria database"}, "values": {"unscreened_plasma_energy_of_free_electrons_eV": 1.56, "polarisation_of_plasmon_and_onset": "none, as they are those of the mean ε", "lowest_plasmon_eV": 9.49, "interband_onset_eV": null, "reflectance_percent": {"450 nm": 51, "550 nm": 52, "633 nm": 50, "650 nm": 50}, "permittivity_at_633_nm": {"ε1": 2.8, "ε2": 19}, "dip_in_reflectance": {"wavelength_nm": 670, "reflectance_percent": 50}, "interband_ε2": {"0.5 eV": 48, "0.75 eV": 36, "1 eV": 26, "1.25 eV": 23, "1.5 eV": 20, "2 eV": 19, "3 eV": 13, "5 eV": 3.8}, "colour_CIELAB": {"L*": 77, "a*": 0, "b*": 0, "C*": 0}, "sunlight_absorbed_by_an_opaque_piece_percent": 47, "daylight_through_a_10_nm_film_percent": 26, "width_of_hyperbolic_range_eV": 0.0, "absorption_of_a_small_sphere_in_water_um2_per_um3": {"400 to 700 nm": 17, "700 to 1350 nm": 6.0}, "mean_interband_ε2_from_800_to_2500_nm": 29}, "ground_state": {"method": "r²SCAN", "program": "dft", "energy_above_hull_meV_per_atom": 66, "magnetic_order": "ferromagnetic"}, "notes_on_the_results": {"notes": ["With the transitions between bands, the lowest plasmon lies at 9.49 eV, where the mean ε₁ rises through zero and ε₂, with the free electrons' part, is 0.49.", "The mean ε₂ of the transitions between bands is already over 1 at 0.3 eV, the lowest energy that is looked at, so no onset is given. A clear window, in which it stays under 1 just above the plasmon, is looked for only where the plasmon lies under 5 eV.", "At 633 nm, depending on the polarisation, it reflects 51% across c and 49% along c, a contrast of 2 points.", "The absorption of a small sphere of it in water has no strong, clear peak between 0.5 and 5 eV, but rises to 119 μm² per μm³ by 5 eV. The sphere's plasmon needs ε₁ near −3.5 and a small ε₂.", "From 2.29 eV to 2.63 eV, ε₁ is negative for one polarisation and positive for another, and that is the widest of several such stretches. But to count as hyperbolic it has to be larger in size than ε₂ in both, and no such range is 0.05 eV wide. Within that stretch it comes nearest at 2.50 eV, where ε is −1.8 + 16i across c and 1.6 + 14i along c.", "The remaining notes are on the crystal's structure and ground state.", "Another structure of this formula, one from Alexandria in space group Pmmn, lies 29 meV per atom below the crystal."]}, "run_times": {"this_property": ["r²SCAN single point with independent-particle optics (4 atoms, 1,728 k-points, 101 bands, k·p interpolation between the k-points, spin-polarised): 3.9 min on 16 vCPUs (Intel Xeon)."]}}